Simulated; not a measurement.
{"formula": "Sc4AuGaO", "space_group": "Cmcm", "property": "Bader charges", "method": {"name": "r²SCAN, with Bader's analysis of the density", "program": "our DFT code", "known_error": "In our tests on over 100 crystals, our DFT code's and VASP's mean charges of an element differed by 0.01 e in the median, and by about 0.3 e at most, in perchlorates, where our DFT code's match a calculation with all the electrons."}, "notes": ["A Bader charge is not an oxidation state: in a salt it's usually smaller, and in an alloy it also counts how the atoms share the space.", "Our own script averages the atoms' charges, and gives any maximum of the density on a bond between two like atoms of a non-metal or metalloid to those atoms.", "Electrons between the atoms, as in an electride, count as an atom's unless the density has a maximum there.", "The values leave out spin–orbit coupling."], "structure": {"cell": {"a": 6.108, "b": 13.836, "c": 6.094}, "sites": [["Sc", "4c", 0, 0.0722, 0.25], ["Sc", "4c", 0, 0.4215, 0.25], ["Sc", "8d", 0.25, 0.25, 0], ["Au", "4c", 0, 0.8824, 0.25], ["Ga", "4c", 0, 0.6195, 0.25], ["O", "4c", 0, 0.2522, 0.25]], "relaxed_in": "r²SCAN", "starting_structure": "a calculated one from the Alexandria database"}, "values": {"mean_charges_e": {"Sc": 1.55, "Au": -2.5, "Ga": -2.15, "O": -1.53}, "mean_basin_volumes_Å3": {"Sc": 11.8, "Au": 36.1, "Ga": 33.4, "O": 12.0}}, "ground_state": {"method": "r²SCAN", "program": "our DFT code", "energy_above_hull_meV_per_atom": 80, "magnetic_order": "none"}, "run_times": {"this_property": ["Our DFT code, r²SCAN single point with Bader charges (14 atoms, 420 k-points): 28 s on 16 vCPUs (Intel Xeon)."]}}